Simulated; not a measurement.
{"formula": "Ba3SmInS6", "space_group": "R-3c", "property": "orbital make-up of the electronic states", "method": {"name": "r²SCAN+rVV10, with Löwdin's projections of the states", "program": "our DFT code", "known_error": "In our tests on 61 crystals, our DFT code and VASP agreed within 0.05 eV on a centre and 1 point on a share nine times in ten, but another choice of orbitals often changes a share by 10 to 60% of itself, and typically moves a centre by 0.1 eV, or by 0.3 for an early metal's d and 0.7 for a metal's p."}, "notes": ["Our DFT code projects the states on free atoms' orbitals, made orthogonal by Löwdin's method, and our own script averages over energy, so counts and shares are approximate.", "A shell's centre is the mean energy of the middle 80% of its filled states, over all its element's atoms, and its marks are the means around their 10% and 90% points. Its count includes its share of the bonds, so a formally empty shell has one too.", "Energies are from the valence-band top, and states are counted down to −17 eV. A shell may have gaps between its marks, so its centre is a mean and needn't be a level. Weight in a distant band can pull a mark far out, and the centre too.", "The shares of the highest filled and the lowest empty state are means over any states that are degenerate with them. Those within 0.3 eV can differ, since a flatter band nearby can outweigh that state.", "The rest of the states lies in shells that aren't named, such as most elements' outer s, or in no orbital, as between the atoms. Most metals' empty p shells aren't projected on, so their neighbours' counts and shares take in part of that weight.", "The empty d shell of Ba is projected on for the shares, and not for the counts.", "The d shells of Ba and Sm are wide enough to take in part of the neighbours' states, so their weight in the filled states can be too high.", "These states are calculated without spin–orbit coupling, which would split Ba 5p and In 5p.", "The remaining notes are on the crystal's structure and ground state.", "Sm is calculated as trivalent, with its 4f electrons held in the core, so their moment and levels are left out. Its PAW file is pslibrary's, regenerated with an added f projector that was set by agreement with VASP.", "Sm's empty 4f level may really lie below the conduction band, and narrow the gap.", "The gap in r²SCAN+rVV10 is usually too narrow, unless a real 4f level lies inside it."], "values": {"filled_shells": {"Ba 5p": {"electrons_per_atom": 6.0, "centre_eV": -11.75, "lower_mark_eV": -12.5, "upper_mark_eV": -10.6}, "Sm 5d": {"electrons_per_atom": 1.8, "centre_eV": null, "lower_mark_eV": null, "upper_mark_eV": -0.8}, "In 5s": {"electrons_per_atom": 0.9, "centre_eV": -5.89, "lower_mark_eV": -12.2, "upper_mark_eV": -4.6}, "In 5p": {"electrons_per_atom": 1.6, "centre_eV": null, "lower_mark_eV": null, "upper_mark_eV": -1.8}, "S 3p": {"electrons_per_atom": 5.1, "centre_eV": -1.35, "lower_mark_eV": -3.0, "upper_mark_eV": -0.3}}, "shares_within_0.3_eV_of_the_valence_band_top_percent": {"S 3p": 92, "Ba 5d": 4, "Sm 5d": 1, "the rest": 3}, "shares_within_0.3_eV_of_the_conduction_band_bottom_percent": {"Ba 5d": 34, "Sm 5d": 30, "In 5s": 15, "S 3p": 10, "the rest": 11}, "shares_of_the_highest_filled_state_percent": {"S 3p": 94, "Ba 5d": 2, "the rest": 3}, "shares_of_the_lowest_empty_state_percent": {"In 5s": 40, "Sm 5d": 11, "S 3p": 10, "Ba 5d": 7, "the rest": 32}}, "structure": {"cell": {"a": 12.119, "c": 13.909}, "sites": [["Ba", "18e", 0.38, 0, 0.25], ["Sm", "6a", 0, 0, 0.25], ["In", "6b", 0, 0, 0], ["S", "36f", 0.0271, 0.1847, 0.3847]], "relaxed_in": "r²SCAN+rVV10", "starting_structure": "a measured one from the Crystallography Open Database"}, "ground_state": {"method": "r²SCAN+rVV10", "program": "our DFT code", "energy_above_hull_meV_per_atom": 0, "magnetic_order_without_4f_moments": "none"}, "notes_on_the_results": {"notes": ["Part of Sm 5d lies far down, among the s bands, which pull its lower mark down to −11.1 eV, and can pull its centre too, which comes out at −2.95 eV, so neither is given as a value.", "Part of In 5p lies far down, among the s bands, which pull its lower mark down to −12.4 eV, and can pull its centre too, which comes out at −5.95 eV, so neither is given as a value.", "The highest energy at which Ba 5p holds most of the states is −11.20 eV, with no empty range between that and the next filled states."]}, "run_times": {"this_property": ["Our DFT code, r²SCAN+rVV10 single point with density of states, 2 runs (22 atoms, 3×3×3 k-mesh, 7×7×7 k-mesh for the density of states): 36 to 53 s each on 16 vCPUs (AMD EPYC).", "Of these, the runs added for the analysis of the shells (methods run: r²SCAN+rVV10) used 14 vCPU-minutes.", "Of these, the runs added for the analysis of the band edges (methods run: r²SCAN+rVV10) used 9.6 vCPU-minutes.", "A calculation may also rest on runs that weren't added for it."]}}